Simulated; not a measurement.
{"formula": "Mg", "space_group": "P6_3/mmc", "property": "optical response and colour of a metal", "method": {"name": "r²SCAN", "program": "dft", "known_error": "In our tests on 21 metals, its reflectance near 633 nm missed the measured one by 4 percentage points in the median, but by 19 to 28 in copper, TiN and AuAl₂, and in an earlier test by 38 in VN."}, "notes": ["The spectrum is that of independent particles, without local fields or spin–orbit coupling. The free electrons' damping isn't calculated, but taken as 0.1 eV. The transitions between bands are smeared by 0.1 eV, and their lifetimes, which would smooth peaks and dips, are left out.", "A reflectance is a flat surface's at normal incidence, and the colour is that of its mirror reflection in daylight. They and ε are means over polarisations. The film is free-standing and has that mean ε, and the sunlight is AM1.5G. The sphere is far smaller than the wavelength, and a value for a range is a mean over photon energy.", "The lowest plasmon is taken as the first energy at which ε₁ rises through zero with an ε₂ under 2, or under 5 if that zero is sharp. The strongest peak of energy loss can lie far higher. Over 8 eV ε₁ often grazes zero, so the plasmon can be many eV wide, and another zero could have counted. Its energy hasn't been tested against measurement."], "values": {"unscreened_plasma_energy_of_free_electrons_eV": 7.38, "least_unscreened_plasma_energy_over_polarisations_eV": 7.17, "polarisation_of_plasmon_and_onset": "none, as they are those of the mean ε", "lowest_plasmon_eV": 10.98, "interband_onset_eV": null, "reflectance_percent": {"450 nm": 92, "550 nm": 92, "633 nm": 92, "650 nm": 92}, "permittivity_at_633_nm": {"ε1": -33, "ε2": 8.2}, "interband_ε2": {"0.5 eV": 9.0, "0.75 eV": 99, "1 eV": 125, "1.25 eV": 41, "1.5 eV": 20, "2 eV": 6.9, "3 eV": 2.0, "5 eV": 0.35}, "plasmonic_quality_−ε1/ε2_at_633_nm": 4.0, "colour_CIELAB": {"L*": 97, "a*": 0, "b*": 0, "C*": 0}, "sunlight_absorbed_by_an_opaque_piece_percent": 10, "daylight_through_a_10_nm_film_percent": 25, "width_of_hyperbolic_range_eV": 0.0, "absorption_of_a_small_sphere_in_water_um2_per_um3": {"400 to 700 nm": 4.1, "700 to 1350 nm": 0.87}, "mean_interband_ε2_from_800_to_2500_nm": 72}, "structure": {"cell": {"a": 3.18, "c": 5.156}, "sites": [["Mg", "2c", "1/3", "2/3", 0.25]], "relaxed_in": "r²SCAN", "starting_structure": "a measured one from the Crystallography Open Database"}, "ground_state": {"method": "r²SCAN", "program": "dft", "energy_above_hull_meV_per_atom": 0, "magnetic_order": "none"}, "notes_on_the_results": {"notes": ["The free electrons' plasma energy is 7.38 eV (7.2 across c and 7.8 along c). The mean ε₁ first rises through zero at 0.66 eV, but with an ε₂ of 65 that is too damped to count as a plasmon. The lowest zero that is sharp, or has little loss, is the plasmon at 10.98 eV.", "Up to 8 eV, the mean ε₂ of the transitions between bands has a local peak of 200 at 0.9 eV. It is already over 1 at 0.3 eV, the lowest energy that is looked at, so no onset is given. But it falls under 1 higher up. Counting only energies below 5 eV, it stays there longest from 3.64 eV, and that stretch lasts up to 17 eV, as far as is looked. A clear window, in which it stays under 1 just above the plasmon, is looked for only where the plasmon lies under 5 eV.", "The absorption of a small sphere of it in water has no strong, clear peak between 0.5 and 5 eV, but rises to 606 μm² per μm³ by 5 eV. The sphere's plasmon needs ε₁ near −3.5 and a small ε₂.", "From 0.66 eV to 0.87 eV, ε₁ is negative for one polarisation and positive for another. But to count as hyperbolic it has to be larger in size than ε₂ in both, and no such range is 0.05 eV wide. Within that stretch it comes nearest at 0.83 eV, where ε is 50 + 188i across c and −41 + 173i along c."]}, "run_times": {"this_property": ["r²SCAN single point with independent-particle optics (2 atoms, 1,764 k-points, 14 empty bands): 58 s on 4 vCPUs (AMD EPYC)."]}}